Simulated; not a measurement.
{"what": "The passage of one Fe atom through monolayer 1H-MoS₂ with no defect.", "series": ["Metals through monolayer 1H-MoS₂ with no defect (the metal changes)", "Fe through openings in monolayer 1H-MoS₂ (the opening changes)", "Fe through sheets with no defect (the sheet changes)"], "method": "Plane-wave PAW DFT in our DFT code, with a smooth cutoff about 510 eV, Gaussian smearing of 0.01 eV, a dipole correction and a search for lower electronic states at each minimum and top. Structures, and every value that names no other method, are from r²SCAN+rVV10 on Γ alone, at its own lattice constant. The values of HSE06+rVV10, rev-vdW-DF2, RPBE are single points at those structures, and not their own minima or saddles. HSE06's rVV10 has our DFT code's own fitted damping. RPBE has no dispersion. Each value under energies includes the change that r²SCAN+rVV10 gave on a Γ-centred 3×3 k-mesh. The periodic cell is neutral, with one guest, and the sheet free-standing, with no substrate, metal film or field. Energies are static, with no zero-point or thermal terms, and with collinear spin and no spin–orbit coupling.", "search": "The learned potential PET-MAD-S 1.6 proposed the structures: it dropped the atom on up to ten spots of each face (or of one, where they're alike) and put it at 16 random places in the sheet, all within 2.4 Å of the cell's middle, and relaxed 9 ways through, of which 2 had their minima relaxed in DFT. The minima and tops given here were then relaxed in r²SCAN+rVV10, with every atom free and the cell fixed, the tops by a climbing elastic band. The atom was also dropped on any of the usual sites that those lacked in r²SCAN+rVV10 itself. The path is the lowest over all those hops, which may be joined through copies by symmetry. Hops that looked far lower than the highest weren't climbed. No path was tried on which the atom stays behind in place of one of the sheet's, so a lower route may exist. The landings and the path were chosen on the coarser k-mesh. In choosing the deepest minimum, one more within 0.15 eV of the lowest was also compared on the finer one.", "lab_check": "The barriers are unchecked, as we found no measured one for a metal's passage through a known opening. Against related measurements, mostly on supported sheets or bulk crystals, r²SCAN+rVV10 missed two of our marks. Taking a top under the free atom's energy plus 0.3 eV as passable, it gave 4 of 5 reported outcomes (3 of them inferred with DFT's help), but not the only one that was blocked, Au at bilayer silica. For K on graphene it gave a binding 46% (0.46 eV) stronger, and a height just over 7% lower, than those on graphite, against marks of 25% and 7%. It met our marks on 6 bond lengths in graphene's holes (1.2% off on average; 4 are EXAFS fits of N-doped carbon powders) and on adatoms' sites and magnetism (5 of 6 right, but not Co's site).", "known_errors": "The search can miss a lower path or minimum. A second one, with other random starts and twice the effort, moved 5 of 58 random cases' barriers by over 0.1 eV: one down by 0.4 eV (53%), and four up by 8 to 14%. Another learned potential led DFT to a barrier over 0.1 eV lower in 2 of 27 (by 4 to 5%), and to such a deeper minimum in 1 of 28 (by 7% of its binding). Cells about twice as large moved 10 barriers by 0.05 eV on average (1.5% of their mean, but 45% of the smallest), and their binding energies by up to 7%, though the cases that depend most on the k-mesh weren't among them. In 4 cases VASP, on the same structures, differed by up to 0.02 eV in the barrier (at most 8%) and up to 0.13 eV in the binding energy (29% of that one).", "definitions": "A minimum counts if the guest has pulled none of the sheet's atoms from its place, or else only where no other was found. A landing is the lowest such one that an atom dropped from that side relaxed into, which can lie within the sheet, or at which the proposed paths stopped at over 2.1 Å from the middle on that side, if the way from there has the same top. A barrier is the path's top over that landing, so it leaves out the energy to get away again afterwards. The binding energy is the free atom's and the empty sheet's, less that of the deepest minimum that counts, which needn't lie on the path. A height is over the sheet's middle plane, as that lies about the atom. The solid metal is bcc Fe.", "empty_sheet": {"cell": "Mo27S54", "unstrained_lattice_constant_A": 3.172, "faces_are_alike": true, "widest_straight_channel_radius_to_the_nuclei_A": 1.83, "cell_moment_muB": {"r²SCAN+rVV10": 0.0, "HSE06+rVV10": 0.0, "rev-vdW-DF2": 0.0, "RPBE": 0.0}, "highest_filled_and_lowest_empty_level_from_the_upper_vacuum_eV": {"r²SCAN+rVV10": [-6.17, -4.39], "HSE06+rVV10": [-6.45, -4.27]}}, "free_atom_moment_muB": {"r²SCAN+rVV10": 4.0, "HSE06+rVV10": 4.0, "rev-vdW-DF2": 4.0, "RPBE": 4.0}, "energies": {"barrier_from_above_eV": {"r²SCAN+rVV10": 2.29, "HSE06+rVV10": 2.17, "rev-vdW-DF2": 2.13, "RPBE": 2.48}, "binding_energy_eV": {"r²SCAN+rVV10": 2.08, "HSE06+rVV10": 1.04, "rev-vdW-DF2": 2.29, "RPBE": 1.57}, "top_over_the_free_atom_eV": {"r²SCAN+rVV10": 0.22, "HSE06+rVV10": 1.13, "rev-vdW-DF2": -0.16, "RPBE": 0.91}, "deepest_minimum_over_the_solid_metal_eV": {"r²SCAN+rVV10": 2.81}, "top_over_the_solid_metal_eV": {"r²SCAN+rVV10": 5.1}}, "agreement": {"barrier_from_above": "The 4 functionals span 0.35 eV (15% of r²SCAN+rVV10's value), and agree on the sign.", "binding_energy": "The 4 functionals span 1.25 eV (60% of r²SCAN+rVV10's value), and agree on the sign.", "top_over_the_free_atom": "The 4 functionals span 1.29 eV (586% of r²SCAN+rVV10's value), and differ in sign."}, "rates": {"about": "log₁₀ of the passages a second of an atom at the upper landing, by Arrhenius's law with an assumed, and not calculated, attempt frequency of 10¹³ per second. It leaves out getting away on the far side, and the atom's leaving by easier ways.", "at_100_C": {"r²SCAN+rVV10": -17.9, "HSE06+rVV10": -16.3, "rev-vdW-DF2": -15.8, "RPBE": -20.5, "spread_in_decades": 4.7}, "at_400_C": {"r²SCAN+rVV10": -4.1, "HSE06+rVV10": -3.2, "rev-vdW-DF2": -2.9, "RPBE": -5.6, "spread_in_decades": 2.6}}, "landing_from_above": {"height_A": 2.5, "nearest_neighbours_A": {"S": [2.15, 2.15, 2.15], "Mo": [2.52]}, "guest_hirshfeld_moment_muB": 2.4, "guest_bader_charge_e": 0.72, "largest_move_of_a_sheet_atom_A": 0.18, "cell_moment_muB": {"r²SCAN+rVV10": 2.0, "HSE06+rVV10": 2.0, "rev-vdW-DF2": 2.0, "RPBE": 2.0}, "highest_filled_and_lowest_empty_level_from_the_upper_vacuum_eV": {"r²SCAN+rVV10": [-5.04, -4.15], "HSE06+rVV10": [-5.18, -4.03]}}, "top_of_the_path": {"height_A": 0.0, "nearest_neighbours_A": {"Mo": [2.23, 2.23, 2.23], "S": [2.37, 2.37, 2.37, 2.37, 2.37, 2.37]}, "guest_hirshfeld_moment_muB": 1.72, "guest_bader_charge_e": 0.56, "largest_move_of_a_sheet_atom_A": 0.4, "cell_moment_muB": {"r²SCAN+rVV10": 2.0, "HSE06+rVV10": 2.0, "rev-vdW-DF2": 2.0, "RPBE": 2.0}, "highest_filled_and_lowest_empty_level_from_the_upper_vacuum_eV": {"r²SCAN+rVV10": [-5.03, -4.64], "HSE06+rVV10": [-5.42, -4.56]}, "energy_of_bending_the_sheet_alone_eV": 3.81}, "path": {"about": "From above to below, in r²SCAN+rVV10, without the finer mesh. Energies count from the landing from above, and the images' include the smearing's entropy.", "steps": [{"minimum_eV": 0.0, "height_A": 2.5, "nearest_neighbours_A": {"S": [2.15, 2.15, 2.15], "Mo": [2.52]}}, {"hop": "climbed", "top_eV": 0.78, "images_height_A": [2.5, 2.64, 2.71, 2.53, 2.3], "images_eV": [0.0, 0.42, 0.78, 0.44, 0.08], "images_cell_moment_muB": [2.0, 2.0, 2.0, 2.0, 2.0]}, {"minimum_eV": 0.08, "height_A": 2.3, "nearest_neighbours_A": {"S": [2.1, 2.1, 2.1], "Mo": [2.94, 2.95, 2.95]}}, {"hop": "climbed", "top_eV": 2.33, "images_height_A": [2.3, 1.71, 1.17, 0.59, 0.0, -0.6, -1.1, -1.74, -2.3], "images_eV": [0.08, 0.82, 1.58, 2.12, 2.33, 2.12, 1.7, 0.79, 0.08], "images_cell_moment_muB": [2.0, 2.0, 2.0, 2.0, 2.0, 2.0, 2.0, 2.0, 2.0]}, {"minimum_eV": 0.08, "height_A": -2.3, "nearest_neighbours_A": {"S": [2.1, 2.1, 2.1], "Mo": [2.94, 2.95, 2.95]}}, {"hop": "a copy of another by symmetry", "top_eV": 0.78, "images_height_A": [-2.3, -2.53, -2.71, -2.64, -2.5], "images_eV": [0.08, 0.44, 0.78, 0.42, 0.0], "images_cell_moment_muB": [2.0, 2.0, 2.0, 2.0, 2.0]}, {"minimum_eV": 0.0, "height_A": -2.5, "nearest_neighbours_A": {"S": [2.15, 2.15, 2.15], "Mo": [2.52]}}], "higher_paths_tops_eV": [3.6]}, "structures": {"about": "Cartesian positions in Å, from r²SCAN+rVV10, of the guest and of 24 of the sheet's atoms about its way.", "cell": [[14.276, 8.242, 0.0], [-14.276, 8.242, 0.0], [0.0, 0.0, 17.0]], "empty": ["Mo 3.17 1.83 0.00", "Mo 0.00 1.83 0.00", "S 1.59 0.92 1.56", "S 1.59 0.92 -1.56", "S 0.00 3.66 1.56", "S 0.00 3.66 -1.56", "Mo -3.17 -3.66 0.00", "S -1.59 -4.58 1.56", "S -1.59 -4.58 -1.56", "Mo 0.00 -3.66 0.00", "Mo -1.59 -0.92 0.00", "S 0.00 -1.83 1.56", "S 0.00 -1.83 -1.56", "Mo 3.17 -3.66 0.00", "Mo 1.59 -0.92 0.00", "S 3.17 -1.83 1.56", "S 3.17 -1.83 -1.56", "Mo -4.76 -0.92 0.00", "S -3.17 -1.83 1.56", "S -3.17 -1.83 -1.56", "S -4.76 0.92 -1.56", "Mo -3.17 1.83 0.00", "S -1.59 0.92 1.56", "S -1.59 0.92 -1.56"], "landing_from_above": ["Fe -1.59 -0.91 2.57", "Mo 3.18 1.83 0.00", "Mo 0.02 1.84 0.01", "S 1.60 0.93 1.57", "S 1.58 0.91 -1.55", "S 0.01 3.69 1.55", "S 0.00 3.65 -1.56", "Mo -3.17 -3.68 0.01", "S -1.59 -4.60 1.57", "S -1.59 -4.58 -1.55", "Mo 0.00 -3.69 0.01", "Mo -1.59 -0.92 0.05", "S 0.10 -1.89 1.68", "S -0.02 -1.82 -1.50", "Mo 3.17 -3.66 -0.01", "Mo 1.60 -0.90 0.01", "S 3.20 -1.83 1.55", "S 3.16 -1.83 -1.56", "Mo -4.78 -0.90 0.01", "S -3.28 -1.89 1.68", "S -3.16 -1.82 -1.50", "S -4.76 0.92 -1.55", "Mo -3.19 1.84 0.01", "S -1.59 1.04 1.68", "S -1.59 0.90 -1.50"], "top_of_the_path": ["Fe 0.00 0.00 0.00", "Mo 3.20 1.85 0.00", "Mo 0.00 2.23 0.00", "S 1.59 0.92 1.51", "S 1.59 0.92 -1.50", "S 0.00 3.88 1.64", "S 0.00 3.88 -1.64", "Mo -3.26 -3.70 0.00", "S -1.61 -4.57 1.55", "S -1.61 -4.57 -1.55", "Mo 0.00 -3.69 0.00", "Mo -1.93 -1.12 0.00", "S 0.00 -1.83 1.51", "S 0.00 -1.83 -1.51", "Mo 3.26 -3.70 0.00", "Mo 1.93 -1.12 0.00", "S 3.36 -1.94 1.64", "S 3.36 -1.94 -1.64", "Mo -4.84 -0.97 0.00", "S -3.36 -1.94 1.64", "S -3.36 -1.94 -1.64", "S -4.76 0.90 -1.55", "Mo -3.20 1.85 0.00", "S -1.59 0.92 1.51", "S -1.59 0.92 -1.50"]}, "run_times": ["relaxation with r²SCAN+rVV10 in our DFT code (3 atoms): 6 s on 8 vCPUs (AMD EPYC).", "starting structures, relaxed by the learned potential PET-MAD-S 1.6 (81 atoms): 48 s on 4 vCPUs (AMD EPYC).", "r²SCAN+rVV10 relaxations in our DFT code, with searches for lower electronic states, 12 runs (81 to 82 atoms): 88 to 1,080 s each on 16 vCPUs (AMD EPYC).", "a search for resting places and paths, by the learned potential PET-MAD-S 1.6 (82 atoms): 1,422 s on 8 vCPUs (AMD EPYC).", "r²SCAN+rVV10 climbing elastic band in our DFT code, with a search for lower electronic states at its top, 5 runs (82 atoms): 1,242 to 5,381 s each on 16 vCPUs (AMD EPYC, Intel Xeon).", "single points in our DFT code, with searches for lower electronic states, by r²SCAN+rVV10, rev-vdW-DF2, RPBE, 5 runs (1 to 82 atoms): 396 to 856 s each on 16 vCPUs (AMD EPYC, Intel Xeon 6975P-C).", "HSE06+rVV10 single point in our DFT code, started from r²SCAN+rVV10's, with searches for lower electronic states, 4 runs (1 to 82 atoms): 28 to 50 s each on one H200.", "single points in our DFT code, with searches for lower electronic states, by r²SCAN+rVV10 (81 atoms): 468 s on 16 vCPUs (AMD EPYC).", "r²SCAN+rVV10 relaxation of the solid metal in our DFT code (1 atoms): 9 s on 8 vCPUs (AMD EPYC)."]}